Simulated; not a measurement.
{"material": "amorphous C₇₅B₂₅ at 3.028 g/cm³", "nominal_atomic_percent": {"B": 25.0, "C": 75.0}, "how_its_cells_were_made": "Learned potentials (NEPs) cooled 6 melts of about 100 atoms (starting temperature 4900 to 5100 K) at 11 to 180 K/ps, at the stated density. Of several coolings of each, the amorphous one of lowest energy was annealed by the learned potential PET-MAD. The amorphous ones were 6 from NEP89. VASP, in r²SCAN+rVV10 without spin, then relaxed each glass's atoms at 0 K. Springs hindered gas molecules from forming while it was hot. The density is an input. So fast a quench leaves far more dangling bonds than a real film has, and the composition may really crystallise or unmix.", "cell": "Number 1 of 6. One cell's values scatter about the glass's.", "atoms_in_the_cell": {"B": 24, "C": 73}, "structure": {"method": "A learned potential's quench, last relaxed in r²SCAN+rVV10 by our DFT code.", "cubic_cell_side_angstrom": 8.541, "positions_angstrom": {"B": [[5.77, 0.3, 1.91], [8.41, 3.31, 4.38], [0.62, 8.02, 8.04], [2.79, 3.59, 0.79], [0.89, 2.2, 7.06], [1.11, 0.58, 2.56], [7.02, 5.53, 4.75], [4.98, 6.16, 8.49], [3.64, 2.58, 4.56], [6.36, 4.57, 1.51], [3.86, 8.24, 5.25], [6.75, 2.95, 0.74], [1.73, 4.49, 6.01], [0.51, 4.32, 1.49], [8.24, 3.75, 7.71], [5.75, 4.29, 3.8], [6.01, 7.98, 4.38], [4.22, 5.22, 6.4], [1.87, 6.98, 2.16], [6.83, 3.53, 2.81], [3.27, 2.2, 6.8], [4.57, 2.98, 8.18], [5.06, 7.01, 2.75], [3.94, 3.07, 2.25]], "C": [[0.29, 6.58, 0.32], [2.86, 5.96, 1.48], [7.02, 0.66, 3.74], [5.93, 7.54, 6.75], [4.46, 8.09, 3.78], [1.94, 4.37, 4.15], [6.37, 7.27, 1.91], [7.46, 7.3, 6.23], [8.22, 0.34, 1.71], [0.22, 5.3, 2.71], [2.96, 8.11, 0.25], [2.3, 8.38, 1.68], [5.89, 2.78, 3.87], [2.21, 2.25, 0.42], [2.46, 6.42, 7.59], [6.57, 5.27, 6.32], [2.08, 2.12, 4.86], [0.0, 0.7, 0.3], [4.33, 4.84, 3.43], [7.84, 7.55, 2.32], [7.87, 2.3, 5.42], [8.21, 8.46, 6.72], [1.32, 5.62, 8.21], [3.36, 1.78, 8.19], [6.24, 3.92, 6.51], [3.44, 6.68, 0.2], [0.96, 8.32, 3.95], [4.48, 2.35, 5.91], [7.51, 2.48, 1.96], [5.65, 1.38, 5.95], [7.55, 4.52, 0.46], [4.16, 5.74, 2.26], [1.27, 2.95, 3.88], [0.39, 2.79, 1.57], [7.39, 0.54, 7.77], [2.63, 2.17, 1.88], [4.84, 3.71, 6.59], [5.43, 0.66, 0.4], [7.7, 4.61, 3.7], [7.5, 6.03, 8.44], [2.15, 7.9, 7.46], [1.45, 0.69, 5.15], [3.93, 0.69, 0.42], [0.3, 1.11, 6.04], [5.83, 2.05, 8.44], [7.24, 7.04, 4.76], [6.56, 1.72, 7.21], [1.99, 2.9, 6.25], [7.28, 2.9, 6.69], [0.51, 4.96, 7.04], [6.34, 6.92, 0.41], [0.32, 6.6, 1.88], [4.38, 3.8, 0.94], [7.34, 1.16, 2.41], [3.4, 0.84, 1.88], [2.37, 6.9, 5.34], [3.36, 4.12, 4.11], [5.39, 6.12, 6.77], [0.74, 2.09, 0.2], [1.31, 5.56, 3.68], [4.98, 5.09, 1.12], [2.41, 8.25, 5.97], [4.64, 2.17, 3.34], [6.24, 8.18, 8.14], [1.64, 6.88, 4.13], [7.76, 5.92, 6.94], [2.76, 5.79, 6.23], [6.64, 1.77, 4.72], [7.98, 7.95, 3.81], [4.54, 0.75, 2.85], [1.96, 4.87, 0.85], [5.26, 8.49, 5.84], [1.33, 2.19, 2.58]]}}, "density": {"method": "It's an input.", "g_per_cm3": 3.03}, "pressure": {"method": "The static pressure at that density, in r²SCAN+rVV10 by our DFT code.", "known_error": "It was within 1.5 GPa of VASP's in 19 films. It depends on the quench, and isn't a prediction of a deposited film's stress.", "caution": "Some of these results are doubtful; see the notes after them.", "gpa": 15.3, "notes_on_the_results": {"caution": ["At this density the quenched network is strongly compressed, so the values below aren't those of a film that is free of stress."]}}, "thermal_conductivity": {"method": "Calculated by the harmonic theory of Allen and Feldman, in r²SCAN+rVV10 without spin, by our plane-wave PAW DFT code. That relaxed the cell's atoms again at its volume, to 0.003 eV/Å, and found its force constants by perturbation theory, at 500 eV and the k-point (¼, ¼, ¼). They were interpolated to 4×4×4 wavevectors. The long-ranged forces of the Born charges are left out in this cell, where the filled and empty levels at that k-point, which may be a defect's, lie within 0.5 eV, and the levels there are smeared by 0.05 eV. A mode's diffusivity sums its couplings to the others by the heat flux, and we gave that sum's delta function a Gaussian's standard deviation of 2.9 meV, which is four spacings of the lower half of the modes. The modes have Bose–Einstein statistics, and the structure is frozen at every temperature. Anharmonicity, the long free paths of sound waves, any electrons' heat and a film's interfaces are left out.", "known_error": "It failed its check, and can read far too low. For 17 films of silicon nitride, silicon and carbon at room temperature, it gave a median 0.7 of the measured value, and 0.4 to 1.0 for eight in ten. It told them apart no better than one constant does. Hydrogenated silicon came out at a third of the measured value, and a bulk diamond-like carbon at under a tenth. Three carbon films read 0.8 to 1.5 at room temperature, and 0.4 to 0.9 at 100 K.", "cautions": ["Some of these results are doubtful; see the notes after them."], "at_300_k_w_per_m_k": 2.02, "along_x_y_and_z_at_300_k_w_per_m_k": [2.0, 2.2, 1.86], "by_temperature_w_per_m_k": {"100 K": 0.431, "150 K": 0.846, "200 K": 1.28, "250 K": 1.68, "300 K": 2.02, "400 K": 2.53, "500 K": 2.85, "600 K": 3.07}, "notes_on_the_results": {"cautions": ["In this cell, halving or doubling the Gaussian changes the value at 300 K by 10%.", "In this cell, halving or doubling the Gaussian changes the value at 100 K by 36%."]}}, "run_times": ["r²SCAN+rVV10 relaxation, perturbation theory and Allen–Feldman sums in our DFT code (97 atoms): 243 s on 16 vCPUs (AMD EPYC)."]}